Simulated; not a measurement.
{"formula": "Hf2ZrPt4Sb4", "space_group": "I-42m", "property": "point defect", "of": {"defect": "Pt vacancy"}, "method": {"name": "r²SCAN supercell at one k-point, searched from several starting structures in PBEsol, corrected for its size, and set against HSE06's band edges", "program": "VASP 6.6.1, with our DFT code for the band edges and the permittivity, and pydefect 0.10.1 for the correction"}, "notes": ["Charges from +2 to −4 were calculated, in a supercell of 55 atoms whose images lie 11.8 Å apart. There, at one mean-value k-point, away from Γ, VASP relaxed 15 defect structures with PBEsol, and then, with r²SCAN, the best at each charge that the defect held. A relaxation stops, often at its first step in the second functional, once it is predicted to gain under 4 meV more in the first or 8 meV in the second, and that gain is counted. One that runs out of steps may have up to 50 meV left. The size correction (after Kumagai and Oba) uses a static permittivity of 17.8 to 18.4 by axis.", "This method has missed carriers that trap themselves on low-spin Co in its oxides, so it may miss one on Pt here, and a level near a band edge may in truth be deeper.", "The remaining notes are on the crystal's structure and ground state.", "The gap in r²SCAN is typically 20 to 30% too narrow, by our tests.", "With spin–orbit coupling a gap in r²SCAN is usually too narrow, so it needn't be nearer the real one than the gap without."], "caution": "Some of these results are doubtful; see the notes after them.", "structure": {"cell": {"a": 6.371, "c": 12.482}, "sites": [["Hf", "4d", 0, 0.5, 0.25], ["Zr", "2a", 0, 0, 0], ["Pt", "8i", 0.2358, 0.2358, 0.1321], ["Sb", "4c", 0, 0.5, 0], ["Sb", "4e", 0, 0, 0.2662]], "relaxed_in": "r²SCAN", "starting_structure": "a calculated one from the Open Quantum Materials Database"}, "values": {"host_band_gap_eV": 1.47, "stable_charges": [0, -1], "transition_levels": [{"charges": "0/-1", "above_valence_band_eV": 1.31, "below_conduction_band_eV": 0.15}], "formation_energy_with_fermi_level_at_valence_band_top_eV": {"0": 1.2, "-1": 2.51}, "formation_energy_with_fermi_level_in_mid_gap_eV": 1.2, "growth_for_these_energies": {"favours_the_defect": "most", "chemical_potentials_from_elements_at_0_K_eV": {"Pt": -1.51}, "in_equilibrium_with": ["solid Zr₃Pt₄Sb₄ from OQMD", "solid ZrSb from the Materials Project", "solid Zr₅Sb₉ (structure by analogy)"]}, "opposite_growth": {"chemical_potentials_from_elements_at_0_K_eV": {"Pt": -0.91}, "in_equilibrium_with": ["solid Hf₃Pt₄Sb₄ from OQMD", "solid HfPt₃ from the Materials Project", "solid PtSb₂ from the Materials Project"], "adds_to_formation_energy_eV": 0.6}, "unpaired_electrons": {"0": 0, "-1": 1}}, "ground_state": {"method": "r²SCAN", "program": "our DFT code", "energy_above_hull_meV_per_atom": 0, "magnetic_order": "none"}, "notes_on_the_results": {"notes": ["Aligned by the mean electrostatic potential, HSE06's valence-band top lies 0.17 eV below r²SCAN's, and its conduction-band bottom 0.03 eV above r²SCAN's, whose gap is 1.27 eV with the supercell's settings. These values leave out spin–orbit coupling, which narrows the ground state's gap by 0.15 eV. Unless it is said below, a deep level stays put while those edges move, so its depth changes by that edge's shift.", "At a charge of −1 the electron has a wide orbital made of the band's own states, so that electron's energy is counted from the conduction-band bottom, and moves with it from r²SCAN to HSE06.", "At a charge of 0, its 2 nearest Hf (at first 2.69 Å away) move about 0.15 Å inwards, its nearest Zr (at first 2.69 Å away) moves about 0.2 Å inwards, and its 4 nearest Sb (at first 2.70 to 2.79 Å away) move about 0.05 Å inwards. At a charge of −1, with one unpaired electron and 38% of the atoms' spin on two Hf and one Zr, its 2 nearest Hf (at first 2.69 Å away) move about 0.15 Å inwards, its nearest Zr (at first 2.69 Å away) moves about 0.2 Å inwards, and its 4 nearest Sb (at first 2.70 to 2.79 Å away) move about 0.1 Å inwards.", "The following capture's numbers are only for information, and aren't settled, since a carrier has a wide orbital, which so small a cell confines. At a charge of −1 the defect can capture a hole from the valence-band top, which frees 1.31 eV. The atoms then move, by 1.2 amu^½ Å in mass-weighted distance, and give 0.04 eV to phonons, so the emission peaks at 1.27 eV. They relax too little within the cell for the phonons' energy to be told from noise, but by a classical estimate the band is 0.11 eV wide at half its height at 300 K. As it came, that energy is 17 meV, for a Huang–Rhys factor of 2.6, which is only for information. The two states' parabolas cross 9.5 eV up, which is the classical barrier to capture without light. Any error in HSE06's gap passes into these energies.", "With the Fermi level at the valence-band top, the formation energy is 3.99 eV at a charge of −2, 5.62 eV at −3 and 7.42 eV at −4. By these runs those charges are never stable, and in a larger cell the defect may not keep them."], "on_the_method": {"known_error": "This sort of defect wasn't checked systematically, but donors' levels deeper than 0.1 eV were 0.4 eV from measured ones on average, and anion vacancies' 0.6 eV; formation energies were 0.5 eV off for Schottky and Frenkel pairs, nearly all in halides, and a like calculation of neutral oxygen vacancies was 0.8 eV off."}}, "run_times": {"this_property": ["Our DFT code, r²SCAN single point (11 atoms, 36 k-points): 18 s on 4 vCPUs (Intel Xeon).", "Our DFT code, HSE06 single point with band energies (11 atoms, 75 k-points, bands at 5 k-points): 4.5 min on 16 vCPUs (Intel Xeon).", "Our DFT code, r²SCAN single point with band energies (11 atoms, 75 k-points, bands at 4 k-points): 11 s on 4 vCPUs (Intel Xeon).", "Our DFT code, r²SCAN DFPT Γ-point phonons, permittivity and Born charges with their ground state (11 atoms, 75 k-points, further k-points of its own for the field's response): 86 s on 16 vCPUs (AMD EPYC).", "pydefect, finite-size charge corrections, 19 runs: 1 to 4 s each on 4 vCPUs, summing to 35 s.", "Its runs, timed or not, include those on the perfect crystal, and any on an element, but not those behind its hull of competing phases."]}}